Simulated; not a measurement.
{"formula": "RbK(BH4)2", "space_group": "R-3m", "property": "relaxed structure and formation energy", "method": {"name": "r²SCAN", "program": "dft", "known_error": "On compounds other than oxides and halides in our tests, it missed measured formation enthalpies by 0.06 eV per atom and volumes by 1.6% on average. Its competing phases and elements may have used any of our builds. Put on one zero, their energies agreed within 0.13 meV per atom in nine of ten, but about one magnetic run in fifty ended in another state."}, "notes": ["A learned potential took the relaxation's first steps, and DFT finished it. No distortion of lower symmetry was looked for, except any that an order of spins or orbitals brings, so the crystal may be unstable against one.", "The hull is built from a list of measured and predicted phases of these elements, in the same method. Most of those were relaxed by a learned potential and then loosely by DFT, which in a few left the potential's cell as it was.", "The formation energy leaves out zero-point energy, which matters with so much hydrogen.", "A label such as H1 counts that element's sites, in the structure's order.", "The formation energy is relative to bcc Rb, bcc K, α-rhombohedral B and H₂ molecules.", "Our list of phases has no other structure of this formula, so none was compared.", "The gap in r²SCAN is typically 20 to 30% too narrow, by our tests."], "structure": {"cell": {"a": 4.841, "c": 22.792}, "sites": [["Rb", "3a", 0, 0, 0], ["K", "3b", 0, 0, 0.5], ["B", "6c", 0, 0, 0.2447], ["H", "6c", 0, 0, 0.1909], ["H", "18h", 0.1375, 0.8625, 0.2628]], "relaxed_in": "r²SCAN", "before_relaxation": {"source": "a calculated one, made by putting other elements into a structure from the Materials Project or the Crystallography Open Database and relaxing it with the learned potential PET-OMat", "space_group": "R-3m", "cell": {"a": 4.836, "c": 23.71}, "sites": [["Rb", "3a", 0, 0, 0], ["K", "3b", 0, 0, 0.5], ["B", "6c", 0, 0, 0.2452], ["H", "6c", 0, 0, 0.1933], ["H", "18h", 0.1385, 0.8615, 0.2625]]}}, "values": {"formation_energy_eV_per_atom": -0.454, "energy_above_hull_meV_per_atom": 1, "cohesive_energy_eV_per_atom": 3.18, "band_gap_eV": 6.51, "gap_is_direct": false, "least_direct_gap_eV": 6.76, "density_g_per_cm3": 1.66, "volume_Å3_per_atom": 12.85, "magnetic_order": "none", "dimensions_of_bonding": 3, "is_polar": false, "nearest_neighbours_Å": {"B–H": 1.22, "K–H": 2.74, "Rb–H": 2.92}, "neighbours": {"Rb": "12 H at 2.92 Å", "K": "12 H (6 at 2.74 and 6 at 2.85 Å)", "B": "4 H at 1.22 Å", "H1": "1 B at 1.22 Å and 3 K at 2.85 Å", "H2": "1 B at 1.22 Å, 1 K at 2.74 Å and 2 Rb at 2.92 Å"}, "lowest_mixture_of_other_formulas": [{"formula": "KBH4", "space_group": "P4_2/nmc", "share_of_atoms": 0.5, "formation_energy_eV_per_atom": -0.455, "structure_is_from": "the Materials Project"}, {"formula": "RbBH4", "space_group": "P4_2/nmc", "share_of_atoms": 0.5, "formation_energy_eV_per_atom": -0.454, "structure_is_by_analogy": true}], "energy_above_that_mixture_meV_per_atom": 1}, "notes_on_the_results": {"notes": ["No moments survive from a start with parallel spins.", "The band gap is indirect, from Γ to the zone-boundary point k = (0, 0.5, 1). The least direct gap lies at the zone-boundary point k = (0, 0.5, 1). Here k is in the reciprocal axes of the conventional cell."]}, "run_times": {"relaxation_and_ground_state": ["The learned potential PET-MAD, first guess at the structure, which DFT may not use (12 atoms): 10 s on 4 vCPUs (AMD EPYC).", "r²SCAN single point, 2 runs (12 atoms): 5 s (64 k-points, spin-polarised) and 7 s (256 k-points) on 4 vCPUs (Intel Xeon).", "r²SCAN relaxation (12 atoms, 64 k-points, 5 steps): 10 s on 4 vCPUs (Intel Xeon).", "r²SCAN single point with band energies, 2 runs (12 atoms, 64 k-points): 5 s (bands at 9 k-points) and 7 s (bands at 48 k-points) on 4 vCPUs (Intel Xeon).", "Together these used 2.9 vCPU-minutes."]}}